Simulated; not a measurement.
{"formula": "La6Bi2SbTe3", "space_group": "C2/m", "property": "relaxed structure and formation energy", "method": {"name": "r²SCAN+rVV10", "program": "dft"}, "notes": ["A learned potential took the relaxation's first steps, and DFT finished it. No distortion of lower symmetry was looked for, except any that an order of spins or orbitals brings, so the crystal may be unstable against one.", "The values with spin–orbit coupling rest on a further run, with no atom moved. All the others leave it out.", "The hull is built from a list of measured and predicted phases of these elements, in the same method. Most of those were relaxed by a learned potential and then loosely by DFT, which in a few left the potential's cell as it was.", "Without spin–orbit coupling, which lowers free atoms of Tl, Pb, Bi and Po, the cohesive energy is too high.", "The states at the Fermi level are averaged over about 0.1 eV.", "A label such as La1 counts that element's sites, in the structure's order.", "Our list of phases has no other structure of this formula, so none was compared."], "values": {"formation_energy_eV_per_atom": -1.638, "energy_above_hull_meV_per_atom": 2, "cohesive_energy_eV_per_atom": 5.04, "band_gap_eV": 0.0, "states_at_fermi_level_per_eV_per_atom": 0.44, "unenhanced_sommerfeld_coefficient_mJ_per_K2_per_mol_of_atoms": 1.04, "density_g_per_cm3": 6.98, "volume_Å3_per_atom": 34.82, "magnetic_order": "none", "formation_energy_with_spin_orbit_eV_per_atom": -1.63, "band_gap_with_spin_orbit_eV": 0.0, "states_at_fermi_level_with_spin_orbit_per_eV_per_atom": 0.45, "dimensions_of_bonding": 3, "is_polar": false, "nearest_neighbours_Å": {"La–Sb": 3.21, "La–Bi": 3.26, "La–Te": 3.27}, "neighbours": {"La1": "1 Sb at 3.21 Å, 2 Bi at 3.26 Å and 3 Te (2 at 3.27 and 1 at 3.30 Å)", "La2": "3 Bi at 3.26 Å and 3 Te at 3.27 Å", "La3": "2 Sb at 3.22 Å, 1 Bi at 3.27 Å and 3 Te (1 at 3.28 and 2 at 3.31 Å)", "Bi": "6 La (5 at 3.26 and 1 at 3.27 Å) [octahedron]", "Sb": "6 La (2 at 3.21 and 4 at 3.22 Å) [octahedron]", "Te1 and Te2": "6 La at 3.27 to 3.31 Å [TeLa₆ octahedron]"}, "lowest_mixture_of_other_formulas": [{"formula": "La2BiTe", "space_group": "I4_1/amd", "share_of_atoms": 0.667, "formation_energy_eV_per_atom": -1.598, "structure_is_from": "Alexandria"}, {"formula": "La2SbTe", "space_group": "R-3m", "share_of_atoms": 0.333, "formation_energy_eV_per_atom": -1.725, "structure_is_by_analogy": true}], "energy_above_that_mixture_meV_per_atom": 2}, "structure": {"cell": {"a": 20.107, "b": 4.627, "c": 9.22, "beta": 103.03}, "sites": [["La", "4i", 0.1641, 0, 0.083], ["La", "4i", 0.1669, 0, 0.5825], ["La", "4i", 0.4999, 0, 0.2436], ["Bi", "4i", 0.3334, 0, 0.6664], ["Sb", "2a", 0, 0, 0], ["Te", "2c", 0, 0, 0.5], ["Te", "4i", 0.3324, 0, 0.1663]], "relaxed_in": "r²SCAN+rVV10", "before_relaxation": {"source": "a calculated one from the Alexandria database", "space_group": "C2/m", "cell": {"a": 20.187, "b": 4.642, "c": 9.245, "beta": 103.06}, "sites": [["La", "4i", 0.1641, 0, 0.0817], ["La", "4i", 0.1665, 0, 0.5829], ["La", "4i", 0.4996, 0, 0.2436], ["Bi", "4i", 0.3334, 0, 0.6668], ["Sb", "2a", 0, 0, 0], ["Te", "2c", 0, 0, 0.5], ["Te", "4i", 0.3324, 0, 0.1666]]}}, "notes_on_the_results": {"notes": ["Through its 3 Te, each La shares edges with 3 La, and corners with 9 La (La–Te–La 88 to 180°). That count leaves out Bi and Sb.", "The formation energy is relative to double hcp La, rhombohedral Bi, rhombohedral Sb and trigonal Te.", "No lower state came from starting with parallel spins."], "on_the_method": {"known_error": "On compounds with a large volume per atom in our tests, it missed measured formation enthalpies by 0.06 eV per atom and volumes by 1.7% on average. Its competing phases and elements may have used any of our builds. Put on one zero, their energies agreed within 0.13 meV per atom in nine of ten, but about one magnetic run in fifty ended in another state."}}, "run_times": {"relaxation_and_ground_state": ["The learned potential PET-MAD, first guess at the structure, which DFT may not use (12 atoms): 11 s on 4 vCPUs (Intel Xeon).", "r²SCAN+rVV10 single point (12 atoms, 25 k-points, spin-polarised): 26 s on 4 vCPUs (AMD EPYC).", "r²SCAN+rVV10 single point, 4 runs (12 atoms): from 9 s (96 k-points, light settings) to 22 s (96 k-points, spin-polarised, light settings) on 16 vCPUs (AMD EPYC), summing to 64 s.", "r²SCAN+rVV10 relaxation (12 atoms, 96 k-points, 5 steps): 23 s on 16 vCPUs (AMD EPYC).", "r²SCAN+rVV10 single point with band energies (12 atoms, 120 k-points, bands at 182 k-points): 36 s on 16 vCPUs (AMD EPYC).", "r²SCAN+rVV10 single point with density of states (12 atoms, 64 k-points, 512-point k-mesh for the density of states): 18 s on 16 vCPUs (AMD EPYC).", "r²SCAN+rVV10+SOC single point with density of states (12 atoms, 64 k-points, 512-point k-mesh for the density of states): 73 s on 16 vCPUs (AMD EPYC).", "Together these used 60 vCPU-minutes."]}}